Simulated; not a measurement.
{"formula": "Mn2TiSnO6", "space_group": "R3", "property": "relaxed structure and formation energy", "method": {"name": "r²SCAN+U (U = 1.7 eV on Mn and 1.4 eV on Ti)", "program": "dft", "known_error": "On oxides and halides with a U in our tests, it missed measured formation enthalpies by 0.03 eV per atom and volumes by 1% on average. Its competing phases and elements may have used one too. Put on one zero, their energies agreed within 0.13 meV per atom in nine of ten, but about one magnetic run in fifty ended in another state."}, "notes": ["A learned potential took the relaxation's first steps, and DFT finished it. No distortion of lower symmetry was looked for, except any that an order of spins or orbitals brings, so the crystal may be unstable against one.", "The values with spin–orbit coupling rest on a further run, with no atom moved and the spins started along c. All the others leave it out.", "The hull is built from a list of measured and predicted phases of these elements, in the same method. Most of those were relaxed by a learned potential and then loosely by DFT, which in a few left the potential's cell as it was.", "The energies of the metals with a U, and of O₂, F₂ and Cl₂, each have a shift that is fitted to measured formation enthalpies.", "A label such as Mn1 counts that element's sites, in the structure's order.", "The formation energy is relative to Mn's fitted energy, Ti's fitted energy, grey Sn and O₂'s fitted energy.", "Our list of phases has no other structure of this formula, so none was compared.", "In our tests on oxides of divalent Mn or Ni, the gap in r²SCAN with a U was mostly too narrow, by up to 1.8 eV.", "r²SCAN+U can choose the wrong magnetic order, or give one to a crystal that really has none."], "values": {"formation_energy_eV_per_atom": -2.372, "energy_above_hull_meV_per_atom": 39, "band_gap_eV": 2.18, "gap_is_direct": false, "least_direct_gap_eV": 2.38, "density_g_per_cm3": 5.5, "volume_Å3_per_atom": 11.25, "magnetic_order": "ferrimagnetic", "kind_of_order_is_decided_in_this_method": true, "net_moment_μB_per_formula_unit": 0.0, "formation_energy_with_spin_orbit_eV_per_atom": -2.369, "band_gap_with_spin_orbit_eV": 2.17, "dimensions_of_bonding": 3, "is_polar": true, "nearest_neighbours_Å": {"Ti–O": 1.92, "Sn–O": 2.02, "Mn–O": 2.09}, "neighbours": {"Mn1": "6 O (3 at 2.13 and 3 at 2.29 Å) [MnO₆ octahedron, angles 72 to 111°]", "Mn2": "6 O (3 at 2.09 and 3 at 2.37 Å) [MnO₆ octahedron, uneven bonds, angles 73 to 113°]", "Ti": "6 O (3 at 1.92 and 3 at 2.06 Å) [TiO₆ octahedron, angles 82 to 98°]", "Sn": "6 O (3 at 2.02 and 3 at 2.12 Å) [SnO₆ octahedron, angles 84 to 98°]", "O1": "1 Ti at 1.92 Å, 1 Sn at 2.12 Å and 2 Mn at 2.13 and 2.37 Å", "O2": "1 Sn at 2.02 Å, 1 Ti at 2.06 Å and 2 Mn at 2.09 and 2.29 Å"}, "shortest_distances_of_other_pairs_Å": {"Mn–Ti": 3.03, "Mn–Sn": 3.07, "Mn–Mn": 3.8, "Ti–Sn": 3.82}, "lowest_mixture_of_other_formulas": [{"formula": "MnTiO3", "space_group": "R-3", "share_of_atoms": 0.5, "formation_energy_eV_per_atom": -2.84, "structure_is_from": "the Materials Project"}, {"formula": "Mn2SnO4", "space_group": "Imma", "share_of_atoms": 0.35, "formation_energy_eV_per_atom": -1.989, "structure_is_from": "the Materials Project"}, {"formula": "SnO2", "space_group": "P4_2/mnm", "share_of_atoms": 0.15, "formation_energy_eV_per_atom": -1.968, "structure_is_from": "the Materials Project"}], "energy_above_that_mixture_meV_per_atom": 39}, "structure": {"cell": {"a": 5.305, "c": 13.85}, "sites": [["Mn", "3a", 0, 0, 0], ["Mn", "3a", 0, 0, 0.4954], ["Ti", "3a", 0, 0, 0.219], ["Sn", "3a", 0, 0, 0.7173], ["O", "9b", 0.0514, 0.7131, 0.2862], ["O", "9b", 0.058, 0.3586, 0.7883]], "relaxed_in": "r²SCAN+U (U = 1.7 eV on Mn and 1.4 eV on Ti)", "before_relaxation": {"source": "a calculated one from the Alexandria database", "space_group": "R3", "cell": {"a": 5.362, "c": 14.055}, "sites": [["Mn", "3a", 0, 0, 0], ["Mn", "3a", 0, 0, 0.4948], ["Ti", "3a", 0, 0, 0.2173], ["Sn", "3a", 0, 0, 0.7154], ["O", "9b", 0.0511, 0.714, 0.2824], ["O", "9b", 0.0576, 0.3602, 0.7848]]}}, "notes_on_the_results": {"notes": ["Through its 6 O, Mn1 shares a face with 1 Ti, edges with 3 Sn, and corners with 6 Mn (Mn–O–Mn 119 to 120°) and 3 Ti. Through its 6 O, Mn2 shares a face with 1 Sn, edges with 3 Ti, and corners with 6 Mn (Mn–O–Mn 119 to 120°) and 3 Sn. Through its 6 O, Ti shares a face with 1 Mn, edges with 3 Mn, and corners with 3 Mn and 6 Sn. Through its 6 O, Sn shares a face with 1 Mn, edges with 3 Mn, and corners with 3 Mn and 6 Ti.", "Its opposed Mn moments are equal, as in an antiferromagnet, and it counts as ferrimagnetic only because no symmetry relates their sites.", "Occupations of the d shells' natural orbitals, out of 1 for each spin, with U = 1.7 eV on Mn and 1.4 eV on Ti: Mn1, majority 1.00 × 2, 0.99 × 3 and minority 0.09 × 2, 0.04, 0.03 × 2; Mn2, majority 1.00 × 2, 0.99 × 3 and minority 0.08 × 2, 0.04, 0.03 × 2; Ti, majority 0.29 × 2, 0.18 × 2, 0.17 and minority 0.28 × 2, 0.17, 0.15 × 2.", "The band gap is indirect, from a point near k = (0, 0, 0.54) to the zone-boundary point k = (0, 0.5, 1). Both edges of the gap belong to the spin of the negative moments. The least direct gap within one spin lies at the zone-boundary point k = (0, 0.5, 1). Here k is in the reciprocal axes of the conventional cell."]}, "run_times": {"relaxation_and_ground_state": ["The learned potential PET-OMat, first guess at the structure, which DFT may not use (10 atoms): 9 s on 4 vCPUs (Intel Xeon).", "r²SCAN+U single point, 8 runs (spin-polarised): from 11 s (10 atoms, 128 k-points, light settings) to 42 s (10 atoms, 7×7×7 k-mesh) on 4 vCPUs, summing to 2.6 min.", "r²SCAN+U single point, 8 runs (spin-polarised): from 10 s (10 atoms, 432 k-points) to 51 s (20 atoms, 216 k-points) on 16 vCPUs (AMD EPYC), summing to 2.5 min.", "r²SCAN+U relaxation (10 atoms, 98 k-points, spin-polarised, 8 steps): 14 s on 16 vCPUs (AMD EPYC).", "r²SCAN+U single point with band energies, 2 runs (10 atoms, 432 k-points, spin-polarised): 11 s (bands at 14 k-points) and 15 s (bands at 92 k-points) on 16 vCPUs (AMD EPYC).", "r²SCAN+U single point with band energies (10 atoms, 4×4×4 k-mesh, bands at 14 k-points, spin-polarised): 11 s on 4 vCPUs (AMD EPYC).", "r²SCAN+U+SOC single point with band energies (10 atoms, 4×4×4 k-mesh, bands at 14 k-points): 1.8 min on 4 vCPUs (AMD EPYC).", "Together these used 69 vCPU-minutes."]}}